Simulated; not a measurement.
{"formula": "Ta3Mn8Zn", "space_group": "P3m1", "property": "magnetic moments under pressure", "method": {"name": "r²SCAN, from cells of slightly less and more volume with the shape and atoms relaxed, at 0 K", "program": "dft", "known_error": "In our tests of r²SCAN on three strongly magnetic metals, the net moment's fall with pressure was within 12% of the measured one in two of them, but three times too small in YFe₂, and in 29 crystals whose d ln m/d ln V was 1 or more, another meta-GGA found no magnetic order in half, and typically differed by a factor of two in the rest."}, "notes": ["r²SCAN can give V, Cr or Mn moments that are too large, or that the real metal lacks, and may then make it far too soft. In one test, on ten metals in which a third or more of the atoms were of those elements and had at least 1 μB, three bulk moduli were 24 to 43% below the measured ones, and the rest within 18%.", "The values leave out spin–orbit coupling.", "The remaining notes are on the crystal's structure and ground state.", "A non-collinear magnetic order, of which none was calculated, may be lower.", "r²SCAN can give a metal moments that are too large, or that the real one lacks, and can choose the wrong order."], "caution": "The crystal's structure or ground state is in some doubt; see the notes after the results.", "structure": {"cell": {"a": 4.942, "c": 7.901}, "sites": [["Ta", "1a", 0, 0, 0], ["Ta", "1a", 0, 0, 0.3596], ["Ta", "1b", "1/3", "2/3", 0.5059], ["Mn", "1c", "2/3", "1/3", 0.4297], ["Mn", "1c", "2/3", "1/3", 0.929], ["Mn", "3d", 0.495, 0.505, 0.1804], ["Mn", "3d", 0.8388, 0.1612, 0.6818], ["Zn", "1b", "1/3", "2/3", 0.8702]], "relaxed_in": "r²SCAN", "starting_structure": "a calculated one, made by putting other elements into a structure from the Materials Project or the Crystallography Open Database and relaxing it with the learned potential PET-OMat"}, "values": {"log_moment_slope_with_log_volume": 2.31, "hydrostatic_bulk_modulus_GPa": 99.6}, "ground_state": {"method": "r²SCAN", "program": "dft", "energy_above_hull_meV_per_atom": 72, "magnetic_order": "antiferromagnetic"}, "notes_on_the_results": {"notes": ["With 2% less and more volume (steps of 0.02 in ln V), and the shape and atoms relaxed, in the same magnetic order, the pressure changes by +2.09 and −1.89 GPa, which is a bulk modulus of 99.6 GPa. Each 1% of volume changes a by 0.36% and c by 0.28%.", "The integral of the spin density's size, which is 1.99 μB per atom, changes by −4.74% when squeezed and by +4.48% when stretched, so d ln m/d ln V is 2.31.", "The remaining notes are on the crystal's structure and ground state.", "In its magnetic order, a distortion strains the crystal by up to 1.4% and shifts atoms by up to 0.09 Å, which is averaged out in the structure that is given."]}, "run_times": {"this_property": ["r²SCAN relaxation in a fixed cell, 7 runs (24 atoms, 280 k-points, spin-polarised): from 3.6 min (4 steps) to 6.3 min (5 steps) on 16 vCPUs, summing to 34 min."]}}